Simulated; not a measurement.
{"formula": "Hf6PdSn2", "space_group": "P-62m", "property": "electric field gradients and quadrupole couplings", "method": {"name": "r²SCAN", "program": "our DFT code", "known_error": "In our tests on 74 crystals, 83 quadrupole couplings of various elements lay typically 10% from the measured ones, and within 25% four times in five, though small ones can be far off."}, "notes": ["The gradients are for atoms at rest. Vzz is the tensor's principal value of largest size. A coupling is the size of eQVzz/h, for the isotope's tabulated quadrupole moment Q (Stone, IAEA, INDC(NDS)-0833, 2021). A site's number counts its element's sites in the structure's order.", "Spin–orbit coupling is left out, which can move the gradients at and beside Hf and Sn. In our tests it moved some heavy elements' by next to nothing, and Bi's in Bi₂Se₃ by over half.", "The gradient at Pd is what is left of large parts that cancel. In our repeats of gradients over 0.3 × 10²¹ V/m² that passed our other checks, our DFT code's and VASP's sizes differed by over a quarter at 3 of 36 sites of Pd and 12 of 55 of Pt."], "caution": "Some of these results are doubtful; see the notes after them.", "structure": {"cell": {"a": 7.94, "c": 3.495}, "sites": [["Hf", "3f", 0.398, 0, 0], ["Hf", "3g", 0.7444, 0, 0.5], ["Pd", "1a", 0, 0, 0], ["Sn", "2d", "1/3", "2/3", 0.5]], "relaxed_in": "r²SCAN", "starting_structure": "a calculated one from the Alexandria database"}, "values": {"sites": {"Hf1": {"Vzz_1e21_V_per_m2": 16.5, "asymmetry": 0.18, "Vzz_axis": "at right angles to c", "isotope": "177Hf", "quadrupole_coupling_size_MHz": 1346, "highest_NQR_line_MHz": 287}, "Hf2": {"Vzz_1e21_V_per_m2": -10.3, "asymmetry": 0.32, "Vzz_axis": "along c", "isotope": "177Hf", "quadrupole_coupling_size_MHz": 841, "highest_NQR_line_MHz": 178}, "Pd": {"Vzz_1e21_V_per_m2": 17.5, "asymmetry": 0.0, "isotope": "105Pd", "quadrupole_coupling_size_MHz": 279, "highest_NQR_line_MHz": 83.8}, "Sn": {"Vzz_1e21_V_per_m2": 13.3, "asymmetry": 0.0}}}, "ground_state": {"method": "r²SCAN", "program": "our DFT code", "energy_above_hull_meV_per_atom": 0, "magnetic_order": "none"}, "notes_on_the_results": {"notes": ["At Pd and Sn, a coarser mesh of k-points may change the gradient by up to a quarter, or by 0.04 × 10²¹ V/m² where it is small."]}, "run_times": {"this_property": ["Our DFT code, r²SCAN single point with electric field gradients (9 atoms, 2,783 k-points): 47 s on 16 vCPUs (AMD EPYC).", "Our DFT code, r²SCAN single point with electric field gradients (9 atoms, 1,152 k-points): 80 s on 4 vCPUs (AMD EPYC).", "Together these used 18 vCPU-minutes."]}}